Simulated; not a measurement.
{"material": "amorphous SiO₂/largely crystalline HfO₂ with an oxide layer of Ga, at 10.9×10¹⁴ cations/cm²", "family": "thinner and thicker dipole layers between amorphous silica and largely crystalline hafnia", "design": {"dopant": "Ga", "codopant": null, "share": 50, "cations": 12}, "added_cations_1e14_per_cm2": {"Ga": 10.88}, "method": "Learned potentials made this structure. NEP89 quenched the two films, and PET-MAD relaxed them, and then, with every mass set to 25 u, melted the middle of the stack at 5000 K, held it at 3200 K for 4.5 ps, cooled it to 1400 K in 9 ps and then to 100 K, and relaxed it. r²SCAN at 500 eV (PAW, Γ point, dipole correction) then relaxed it for up to 12 steps, towards 0.12 eV/Å. Atoms tagged 0 stayed where the potentials put them, and those tagged 2 moved as one body. The undoped stacks' and crystalline oxides' values were calculated beforehand in the DFT code, with the same PAW files. A threshold shift is the vacuum step of a blank, which is the same stack with a layer of HfO₂, less this stack's. The blank's layer has as many cations as this one. What HSE06 adds to the blank is taken from a blank with eight. No cell was tested for whether bonds still join the silica to the hafnia.", "check_against_measurements": "At this dose the method failed its check. With La, Al and Y, mean shifts from the blank were 0.37 V off, where predicting no shift gives 0.29, though the three came out in the measured order. From the stack with no layer, which wasn't the check's zero, they were 0.20 V off. The measured values were interpolated or scaled from other doses, and the other elements and quantities are unchecked at this one. No measured shift was compared for Ga.", "limits": "There is no silicon channel, gate metal or fixed charge, and the layer was put at the interface by hand. The potentials have no explicit long-range electrostatics. PET-MAD's energies favour large dipoles more than r²SCAN's do, so it probably exaggerates differences between layers. The slab's free faces can set its gap. The melt's height is fixed by an assumed volume for each oxide, which the added thickness mostly repeats.", "note": "This is one small glass. Its step scatters from glass to glass by 0.6 to 1.2 V, depending on the layer, so only the mean of many is a prediction. A state's shares are as the DFT code divides it among the atoms, and another division would give other shares.", "zero_of_the_shifts": "The blank only adds HfO₂ to HfO₂, which should shift nothing, yet its vacuum step lies 0.41 ± 0.05 V from that of the stack with no layer, for an unknown cause. So the zero of these shifts is unsure by about that much, and those from the blank were mostly more negative than the measured ones.", "threshold_shift_of_all_cells_V": {"mean": 0.132, "standard_error": 0.076, "cells": 128, "mean_from_the_stack_with_no_layer": 0.542}, "r2SCAN": {"vacuum_step_hafnia_less_silica_eV": -1.494, "slab_gap_eV": 3.347, "highest_filled_state_shares": {"Si": 0.0, "O": 0.94, "Hf": 0.04, "Ga": 0.02}, "lowest_empty_state_shares": {"Si": 0.04, "O": 0.54, "Hf": 0.03, "Ga": 0.39}, "threshold_shift_V": -0.349, "largest_force_left_eV_per_angstrom": 0.088, "dopants": {"Ga": {"effective_coordination_number": 4.01, "oxygen_bond_angstrom": 1.863, "share_of_its_oxygens_on_Si": 0.38, "share_of_its_oxygens_on_Hf": 0.34}}, "Si_O_Si_bridges": 42, "oxygens_on_one_Si": 12, "O_O_bonds": 0}, "structure_from_the_learned_potentials": {"cell_angstrom": [10.5, 10.5, 30.0], "elements": "Si O O O O Si O Si O O O O O O O O Si O O O O Si Si O Si Si Si Si O O O O O O O O O Si O O O Si Si O O O Si O Si Si Si Si O O Si O O O O O O O Si Si O O Si Si O Si O O Hf O O O Hf O O Hf O Hf Hf Hf O O O Hf Hf Hf O O O O O O O O O O O Hf O Hf Hf O O O Hf Hf O Hf O Hf O O O O O Hf Hf O O O O O Hf O O O O Hf Hf O Hf O O O O O O O Hf Hf O O Ga O O O Ga O O Ga O O O Ga O Ga Ga Ga O O Ga O O O O O Ga Ga Ga Ga", "tags": "111110011001101000000000011101110111111111001001100110110110101100000001212111111121211212121212122122221121111111212222212221112212211122221222111111111111111111111111111111", "positions_angstrom": [[2.66, 0.017, 11.342], [2.163, 6.771, 17.115], [7.789, 9.249, 12.467], [2.863, 6.657, 12.176], [4.102, 0.058, 10.617], [8.188, 0.898, 7.033], [1.486, 5.811, 5.384], [2.921, 7.937, 13.201], [8.869, 5.732, 13.875], [5.612, 6.841, 7.38], [10.018, 4.666, 8.643], [8.446, 3.287, 10.331], [8.569, 5.683, 11.268], [2.063, 1.444, 8.004], [9.078, 9.164, 10.293], [3.98, 1.221, 6.055], [5.26, 0.381, 6.626], [0.76, 6.857, 7.699], [5.217, 0.581, 8.226], [10.128, 4.132, 6.137], [8.543, 2.496, 7.359], [6.962, 6.324, 8.179], [1.515, 7.2, 6.293], [6.756, 0.891, 6.221], [4.861, 9.972, 9.335], [1.876, 5.495, 11.557], [9.409, 2.136, 10.98], [7.54, 0.289, 12.941], [9.312, 0.175, 6.058], [6.466, 4.1, 11.799], [0.508, 5.398, 12.405], [5.669, 5.641, 13.78], [3.102, 7.544, 6.507], [10.29, 10.069, 12.637], [5.969, 0.544, 13.158], [2.588, 9.295, 12.391], [6.297, 9.423, 9.93], [1.637, 2.755, 12.505], [1.622, 10.324, 10.139], [10.265, 1.51, 9.697], [6.706, 5.378, 9.511], [7.774, 3.663, 15.73], [1.259, 4.335, 6.097], [4.125, 8.691, 8.641], [1.591, 5.762, 9.977], [7.865, 5.227, 7.313], [2.407, 1.551, 6.373], [9.906, 7.617, 12.278], [9.544, 6.07, 12.482], [0.943, 5.465, 8.52], [9.067, 4.085, 7.392], [7.781, 9.162, 9.321], [7.098, 3.391, 14.292], [0.387, 9.993, 7.923], [9.305, 9.033, 11.879], [2.419, 1.38, 12.165], [1.448, 0.438, 5.678], [8.312, 1.267, 11.874], [5.609, 9.878, 15.962], [7.754, 7.709, 8.612], [0.064, 2.636, 12.052], [8.077, 10.421, 8.378], [7.525, 4.599, 10.701], [5.948, 4.121, 13.329], [0.643, 8.482, 5.74], [5.111, 9.277, 6.301], [0.287, 9.986, 6.3], [4.492, 8.036, 7.185], [2.027, 2.975, 5.64], [0.948, 0.635, 8.924], [1.867, 4.512, 7.6], [2.412, 3.97, 11.749], [8.399, 9.788, 23.078], [7.354, 5.225, 16.177], [4.518, 9.781, 24.564], [0.783, 4.766, 18.857], [10.041, 1.101, 20.481], [8.565, 1.138, 19.093], [3.475, 1.298, 18.718], [2.114, 6.328, 19.314], [6.049, 4.825, 18.645], [4.954, 8.039, 20.524], [0.564, 1.027, 24.175], [2.109, 9.95, 19.192], [7.284, 1.039, 22.795], [8.75, 4.456, 18.73], [0.662, 6.326, 20.78], [5.816, 1.034, 24.188], [7.429, 6.324, 19.336], [3.156, 6.272, 23.084], [3.427, 9.84, 20.753], [1.709, 9.774, 24.602], [5.941, 2.791, 20.329], [4.518, 6.276, 24.565], [3.749, 7.615, 18.998], [1.711, 6.272, 24.602], [0.709, 9.91, 20.783], [6.964, 6.288, 24.616], [1.714, 2.773, 24.601], [8.708, 9.786, 20.894], [4.568, 4.532, 22.6], [0.567, 8.025, 24.179], [4.565, 1.029, 22.603], [0.566, 4.524, 24.178], [2.047, 2.873, 19.01], [5.941, 0.76, 18.535], [4.522, 2.784, 24.557], [1.144, 8.18, 19.047], [7.417, 2.745, 18.938], [10.176, 8.143, 20.527], [10.07, 6.092, 16.46], [4.798, 1.052, 20.382], [3.401, 6.229, 20.99], [9.997, 4.552, 20.521], [9.811, 1.039, 22.591], [3.438, 2.753, 20.89], [9.816, 8.033, 22.595], [4.569, 8.024, 22.606], [9.769, 9.788, 24.549], [5.815, 4.534, 24.19], [8.402, 6.288, 23.084], [4.974, 6.78, 16.363], [7.287, 8.036, 22.798], [6.964, 2.785, 24.61], [6.961, 9.785, 24.607], [8.802, 7.87, 19.11], [4.71, 4.538, 20.442], [5.97, 6.239, 20.761], [2.038, 1.024, 22.787], [9.77, 6.282, 24.557], [8.659, 2.904, 20.905], [8.4, 2.788, 23.079], [3.154, 9.775, 23.085], [0.717, 2.867, 20.563], [7.525, 9.71, 19.139], [3.304, 4.564, 19.004], [9.813, 4.536, 22.594], [2.042, 8.023, 22.794], [7.286, 4.541, 22.799], [2.038, 4.524, 22.789], [6.324, 7.99, 18.937], [9.772, 2.784, 24.551], [5.817, 8.031, 24.193], [3.154, 2.776, 23.08], [4.253, 3.805, 16.375], [0.933, 1.034, 18.888], [8.678, 6.737, 15.358], [5.958, 9.848, 20.672], [7.154, 2.778, 16.939], [0.552, 0.589, 15.477], [7.424, 9.637, 15.784], [2.039, 7.656, 14.489], [9.96, 8.321, 15.296], [10.238, 4.464, 17.302], [7.269, 7.904, 15.076], [4.603, 3.253, 13.422], [1.158, 3.158, 17.068], [3.696, 7.817, 17.157], [8.255, 0.234, 14.476], [3.693, 2.915, 14.918], [4.815, 10.361, 14.357], [5.48, 5.007, 16.86], [9.42, 3.436, 15.812], [3.879, 1.116, 15.422], [0.55, 2.34, 15.539], [4.444, 8.413, 13.83], [3.276, 9.594, 17.382], [8.205, 9.737, 17.324], [8.594, 6.098, 20.959], [1.785, 2.958, 14.176], [5.637, 7.176, 14.654], [4.56, 0.499, 17.184], [0.914, 7.304, 15.89], [10.11, 9.992, 14.463]]}, "structure_after_r2SCAN": {"cell_angstrom": [10.5, 10.5, 30.0], "elements": "Si O O O O Si O Si O O O O O O O O Si O O O O Si Si O Si Si Si Si O O O O O O O O O Si O O O Si Si O O O Si O Si Si Si Si O O Si O O O O O O O Si Si O O Si Si O Si O O Hf O O O Hf O O Hf O Hf Hf Hf O O O Hf Hf Hf O O O O O O O O O O O Hf O Hf Hf O O O Hf Hf O Hf O Hf O O O O O Hf Hf O O O O O Hf O O O O Hf Hf O Hf O O O O O O O Hf Hf O O Ga O O O Ga O O Ga O O O Ga O Ga Ga Ga O O Ga O O O O O Ga Ga Ga Ga", "tags": "111110011001101000000000011101110111111111001001100110110110101100000001212111111121211212121212122122221121111111212222212221112212211122221222111111111111111111111111111111", "positions_angstrom": [[2.644, 0.035, 11.314], [2.107, 6.84, 17.004], [7.822, 9.235, 12.424], [2.868, 6.661, 12.149], [4.088, 0.076, 10.599], [8.188, 0.898, 7.033], [1.486, 5.811, 5.384], [2.92, 7.959, 13.146], [8.818, 5.803, 13.776], [5.612, 6.841, 7.38], [10.018, 4.666, 8.643], [8.43, 3.291, 10.273], [8.615, 5.68, 11.186], [2.063, 1.444, 8.004], [9.096, 9.177, 10.252], [3.98, 1.221, 6.055], [5.26, 0.381, 6.626], [0.76, 6.857, 7.699], [5.217, 0.581, 8.226], [10.128, 4.132, 6.137], [8.543, 2.496, 7.359], [6.962, 6.324, 8.179], [1.515, 7.2, 6.293], [6.756, 0.891, 6.221], [4.861, 9.972, 9.335], [1.876, 5.506, 11.533], [9.392, 2.143, 10.921], [7.519, 0.284, 12.842], [9.312, 0.175, 6.058], [6.464, 4.139, 11.74], [0.521, 5.401, 12.407], [5.599, 5.665, 13.711], [3.102, 7.544, 6.507], [10.306, 10.103, 12.573], [5.946, 0.518, 13.029], [2.568, 9.318, 12.358], [6.297, 9.425, 9.934], [1.608, 2.777, 12.434], [1.605, 10.31, 10.127], [10.266, 1.524, 9.659], [6.69, 5.391, 9.496], [7.722, 3.746, 15.628], [1.259, 4.335, 6.097], [4.125, 8.691, 8.641], [1.577, 5.798, 9.968], [7.865, 5.227, 7.313], [2.407, 1.551, 6.373], [9.97, 7.628, 12.181], [9.563, 6.097, 12.409], [0.943, 5.465, 8.52], [9.067, 4.085, 7.392], [7.778, 9.163, 9.313], [7.063, 3.434, 14.197], [0.387, 9.993, 7.923], [9.341, 9.045, 11.829], [2.394, 1.399, 12.128], [1.448, 0.438, 5.678], [8.291, 1.254, 11.775], [5.558, 9.939, 15.854], [7.754, 7.709, 8.612], [0.033, 2.65, 12.003], [8.077, 10.421, 8.378], [7.536, 4.611, 10.656], [5.907, 4.154, 13.248], [0.643, 8.482, 5.74], [5.111, 9.277, 6.301], [0.287, 9.986, 6.3], [4.492, 8.036, 7.185], [2.027, 2.975, 5.64], [0.948, 0.635, 8.924], [1.867, 4.512, 7.6], [2.394, 3.97, 11.66], [8.277, 9.928, 22.907], [7.296, 5.308, 16.059], [4.396, 9.922, 24.394], [0.707, 4.879, 18.726], [9.945, 1.231, 20.321], [8.462, 1.275, 18.955], [3.375, 1.405, 18.552], [2.022, 6.454, 19.164], [5.975, 4.924, 18.508], [4.854, 8.188, 20.366], [0.442, 1.167, 24.004], [1.997, 10.075, 19.015], [7.162, 1.18, 22.624], [8.678, 4.569, 18.57], [0.554, 6.464, 20.62], [5.694, 1.174, 24.018], [7.317, 6.47, 19.169], [3.034, 6.412, 22.913], [3.314, 9.966, 20.578], [1.587, 9.914, 24.432], [5.818, 2.911, 20.184], [4.396, 6.416, 24.395], [3.665, 7.736, 18.846], [1.589, 6.412, 24.432], [0.608, 10.038, 20.607], [6.842, 6.428, 24.446], [1.592, 2.913, 24.431], [8.606, 9.914, 20.728], [4.446, 4.672, 22.43], [0.444, 8.165, 24.009], [4.442, 1.17, 22.432], [0.444, 4.665, 24.008], [1.968, 2.994, 18.895], [5.835, 0.856, 18.385], [4.399, 2.924, 24.387], [1.039, 8.304, 18.872], [7.325, 2.888, 18.829], [10.072, 8.27, 20.353], [10.013, 6.186, 16.36], [4.689, 1.173, 20.224], [3.292, 6.362, 20.83], [9.896, 4.692, 20.365], [9.689, 1.179, 22.42], [3.312, 2.879, 20.719], [9.694, 8.173, 22.425], [4.447, 8.164, 22.435], [9.647, 9.928, 24.378], [5.693, 4.674, 24.02], [8.28, 6.428, 22.913], [4.912, 6.845, 16.254], [7.164, 8.176, 22.628], [6.842, 2.926, 24.44], [6.839, 9.926, 24.437], [8.702, 7.987, 18.939], [4.615, 4.676, 20.286], [5.861, 6.382, 20.593], [1.916, 1.165, 22.616], [9.648, 6.423, 24.386], [8.537, 3.055, 20.741], [8.278, 2.929, 22.909], [3.032, 9.916, 22.915], [0.602, 3.001, 20.424], [7.429, 9.85, 18.978], [3.228, 4.691, 18.848], [9.691, 4.676, 22.424], [1.92, 8.163, 22.623], [7.164, 4.681, 22.629], [1.916, 4.664, 22.618], [6.225, 8.141, 18.783], [9.65, 2.924, 24.38], [5.695, 8.172, 24.022], [3.032, 2.916, 22.91], [4.191, 3.864, 16.248], [0.834, 1.176, 18.739], [8.638, 6.814, 15.247], [5.86, 9.992, 20.536], [7.091, 2.87, 16.829], [0.506, 0.683, 15.388], [7.371, 9.711, 15.677], [2.057, 7.701, 14.449], [9.926, 8.388, 15.166], [10.179, 4.556, 17.174], [7.224, 7.965, 15.01], [4.575, 3.268, 13.311], [1.114, 3.273, 16.935], [3.627, 7.91, 17.006], [8.219, 0.297, 14.375], [3.635, 2.97, 14.796], [4.775, 10.402, 14.241], [5.413, 5.069, 16.72], [9.366, 3.526, 15.696], [3.839, 1.171, 15.273], [0.488, 2.43, 15.439], [4.443, 8.449, 13.736], [3.181, 9.685, 17.22], [8.182, 9.884, 17.193], [8.479, 6.234, 20.786], [1.755, 3.019, 14.091], [5.617, 7.215, 14.56], [4.476, 0.579, 17.038], [0.86, 7.378, 15.789], [10.075, 10.071, 14.388]]}, "run_times": ["melt and quench of 2 cells with the learned potential PET-MAD, 64 runs (174 atoms): 2,351 to 6,699 s each on 4 vCPUs (AMD EPYC, Intel Xeon).", "r²SCAN relaxation, 128 runs (174 atoms): 99 to 1,350 s each on 16 vCPUs (AMD EPYC, Intel Xeon).", "HSE06 single point, 4 runs (174 atoms): 418 to 975 s each on 16 vCPUs (AMD EPYC, Intel Xeon)."]}